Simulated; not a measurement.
{"property": "formation energy and charge levels of a defect in a 2D semiconductor or insulator", "host": "monolayer MoSe₂ (2H)", "formula": "MoSe2", "defect": "Pd on a site of Mo beside a vacancy on a site of Se", "symbol": "Pd_Mo–v_Se", "series": ["Atoms on a site of Mo, beside a vacancy on a site of Se, in monolayer MoSe₂, with what is put in changing", "Monolayers with Pd on the site of a cation beside a vacancy on the site of an anion, with the host changing"], "method": "Plane-wave PAW DFT in our DFT code, on a free-standing monolayer that repeats only in its plane, with no symmetry and no vibrations. r²SCAN+rVV10 made 86 rough relaxations in a cell of 48 sites at one k-point, from different sites, remade bonds, random moves and net spins, and from the lowest neutral shapes among 120 relaxations in a learned potential. The search had no starts from the learned potential PET-MAD. In 3,051 other cases its starts gave a neutral form over 0.1 eV (4% of a typical gap) below the other first starts' in 1.0%, and such a form of another defect in 2.4%. That test covered only neutral states. r²SCAN+rVV10 relaxed the lowest few at each charge in the main cell of 108 sites at Γ, and HSE06, which has no dispersion here, relaxed the lowest few of those, and each charge's shape at the next. r²SCAN+rVV10 also tried HSE06's lowest. rev-vdW-DF2 relaxed only r²SCAN+rVV10's lowest, or failing that HSE06's. Each of these three functionals has its own lattice, which is held. Forces were brought under 0.025 eV/Å. The charges from −2 to +2 were tried. The screened hybrid is a single point on HSE06's structure. It is r²SCAN with a share of exact exchange that follows the sheet's calculated screening, from 6% at short range to 100% at long range. Spin–orbit coupling is only in the values that name it, which are single points with any moment along the normal. Each listed charge's lowest state in the main cell was tested by our DFT code's search for lower electronic states. A charged cell is corrected to a lone defect by our own form of the dielectric-slab correction (after Komsa and others, Phys. Rev. X 4, 031044), with r²SCAN+rVV10's static polarisabilities and the far atoms' potentials. The large cell has 243 sites.", "lab_check_and_known_error": "This kind missed its lab check for levels, sites and ionisation energies, and passed it for the type of doping. The levels were measured by tunnelling in Mo and W dichalcogenides on substrates, while these sheets are free, and are themselves uncertain by 0.1 to 0.35 eV. With spin–orbit shifts added, HSE06's one-electron levels missed 21 measured depths by 0.30 eV on average (14% of the gap, against a mark of 10%), mostly by being shallower, and ordered 87% of clearly different pairs rightly. Its charge transition levels missed 12 by 0.29 eV (15%), the screened hybrid's by 0.27 (14%), and both ordered only 55% rightly. HSE06 had the measured type of doping in 24 of 26 cases, and the site, shape or spin in 10 of 14, some of them measured on thicker crystals, and two hosts' ionisation energies missed by 3% on average. Before doubtful measurements were set aside those were 25 of 29, 10 of 15 and, for three hosts, 6%. No formation energy was checked against a measurement. In r²SCAN+rVV10, and mostly in Mo and W dichalcogenides, a cell about twice as large moved formation energies and levels by 0.02 eV on average (under 1% of the mean energy or gap), though a shallow carrier's can move by 0.2. In that functional VASP repeated 49 formation energies to 0.02 eV on average (0.7% of their mean size), and 99 levels to under 0.01 eV (0.3% of the gap). In 59 cases from across this kind, a search with three times the starts found an HSE06 state that was over 0.1 eV lower (4% of a typical gap) at 10 of 195 charges, by up to 0.85 eV, though at none in a Mo or W dichalcogenide.", "definitions": "A defect counts as named while its guests stay near their sites and no other atom leaves its own by most of a bond. Other defects of the same atoms, such as swaps, weren't searched in full. Charge transition levels are thermodynamic, between the lowest shapes and spins found at each charge, and include the weakly screened energy of charging a sheet in vacuum. Of the band gaps, only the screened hybrid's and G₀W₀'s have that energy too, so a level just beyond another method's edge (a negative depth) can be inside a free sheet's gap. The screened hybrid's depths can be a few tenths of an eV too large, as its gap is mostly wider than G₀W₀'s and lacks spin–orbit coupling. A substrate or a dielectric would narrow the gap, and make donors and acceptors shallower. A carrier spreads over the cell if its mean weight on the outer half of the atoms is over 60% of that on all. A charge that is only such a carrier isn't counted, and a method that doesn't hold a charge has no value for its levels. A defect that is positive at mid-gap acts as a donor, and one that is negative as an acceptor, while a neutral one may still be a deep trap. There two charges are given where a level lies within 0.1 eV, and a neutral defect's spread carrier counts as given up. The screening length is 2π times the in-plane polarisability. One-electron levels are Kohn–Sham eigenvalues above that method's valence band, aligned by the far atoms with no charge correction. They're among the ten bands on either side of the last filled one, less those that spread over the cell. Without spin or spin–orbit coupling each holds two electrons. HSE06's solid reservoirs have r²SCAN+rVV10's cells, which are scaled to its own minimum unless they hold layers, chains or molecules. In a limit that is rich in one of the host's elements, the monolayer sets the other's, and no further compound is considered. A method in which the monolayer is unstable against its elements has no such limits. Heights count from the bent sheet, and nearest atoms are in Å from the defect's middle, with z along the normal. Moments are Hirshfeld's. A small v is a vacancy.", "notes": ["HSE06 suits metals poorly, so its formation energies that rest on metallic Pd are less sure, though the levels don't rest on that. In HSE06, r²SCAN+rVV10 and rev-vdW-DF2 that metal has a cohesion of about 3.0, 4.4 and 4.0 eV an atom.", "Pd_Mo–v_Se(+2) has opposed moments in HSE06, which favours them, so it may be a broken-symmetry stand-in for the true spin state. Its largest moment is 0.8 μB there, and 0.6 in r²SCAN+rVV10.", "Pd_Mo–v_Se(+1) has opposed moments in HSE06, which favours them, so it may be a broken-symmetry stand-in for the true spin state. Its largest moment is 0.8 μB there, and 0.5 in r²SCAN+rVV10.", "Pd_Mo–v_Se(0) has opposed moments in HSE06, which favours them, so it may be a broken-symmetry stand-in for the true spin state. Its largest moment is 0.5 μB there, and 0.0 in r²SCAN+rVV10.", "Pd_Mo–v_Se(-1) has opposed moments in HSE06, which favours them, so it may be a broken-symmetry stand-in for the true spin state. Its largest moment is 0.6 μB there, and 0.4 in r²SCAN+rVV10.", "Pd_Mo–v_Se(-2) has opposed moments in HSE06, which favours them, so it may be a broken-symmetry stand-in for the true spin state. Its largest moment is 0.7 μB there, and 0.5 in r²SCAN+rVV10."], "host_values": {"lattice_constants_Å": {"HSE06": [3.281], "r²SCAN+rVV10": [3.304], "rev-vdW-DF2": [3.304]}, "bonds_in_HSE06_Å": {"Mo–Se": [2.51]}, "band_gap_eV": {"HSE06": 1.98, "screened hybrid": 2.44, "r²SCAN+rVV10": 1.57, "rev-vdW-DF2": 1.49, "r²SCAN+rVV10 with spin–orbit coupling": 1.46, "G₀W₀ from r²SCAN, on HSE06's structure": 2.18}, "valence_band_from_the_vacuum_eV": {"HSE06": -5.72, "screened hybrid": -5.99, "r²SCAN+rVV10": -5.58, "rev-vdW-DF2": -5.53, "r²SCAN+rVV10 with spin–orbit coupling": -5.48}, "static_screening_length_in_r²SCAN+rVV10_Å": 49.5, "carriers_trapped_by_the_perfect_sheet": {"about": "In the same cells and methods, the sheet with no defect was searched for a pair of holes or of electrons that traps itself, from joined atoms and broken bonds, and in HSE06 for a single carrier, from a few distortions. A positive depth means that they are lower trapped than in the band, and a negative one that the state is metastable. No barrier to trapping was calculated, and none of this was checked against a measurement.", "states": [{"carriers": "an electron", "structure_in_HSE06": "No bond is made or broken. The largest moment is 0.53 μB, on Mo.", "transition": "(0/-1)", "below_the_conduction_band_eV": {"HSE06": -0.29, "screened hybrid": -0.07}}]}, "formation_energy_eV_per_formula_unit": {"HSE06": -2.31, "r²SCAN+rVV10": -2.05, "rev-vdW-DF2": -1.85}}, "formation_energy_when_neutral_eV": {"from fcc Pd, bcc Mo and solid Se (P3_121)": {"HSE06": 4.99, "r²SCAN+rVV10": 5.09, "rev-vdW-DF2": 4.83, "r²SCAN+rVV10 in the large cell": 5.09}, "on the two limits": "They are lower bounds, since a guest's own compounds with the host's elements may form first, which can raise them by several eV.", "Mo-rich, with Pd from fcc Pd": {"HSE06": 3.84, "r²SCAN+rVV10": 4.06, "rev-vdW-DF2": 3.91}, "Se-rich, with Pd from fcc Pd": {"HSE06": 2.68, "r²SCAN+rVV10": 3.04, "rev-vdW-DF2": 2.99}}, "energy_to_part_it_into_its_two_neutral_defects_eV": {"HSE06": 1.94, "r²SCAN+rVV10": 1.75, "rev-vdW-DF2": 1.7}, "charge_with_the_Fermi_level_at_mid_gap": {"HSE06": "0", "screened hybrid": "0", "r²SCAN+rVV10": "0", "rev-vdW-DF2": "0"}, "charges_stable_within_the_gap": {"HSE06": [1, 0, -1], "screened hybrid": [1, 0, -1]}, "charge_transition_levels": [{"transition": "(+2/+1)", "from_the_vacuum_eV": {"HSE06": -6.1, "screened hybrid": -6.1, "r²SCAN+rVV10": -6.13, "rev-vdW-DF2": -6.14, "r²SCAN+rVV10 with spin–orbit coupling": -6.12, "r²SCAN+rVV10 in the large cell": -6.15}, "above_the_valence_band_eV": {"HSE06": -0.38, "screened hybrid": -0.11, "r²SCAN+rVV10": -0.55, "rev-vdW-DF2": -0.6, "r²SCAN+rVV10 with spin–orbit coupling": -0.64, "r²SCAN+rVV10 in the large cell": -0.57}, "below_the_conduction_band_eV": {"HSE06": 2.35, "screened hybrid": 2.55, "r²SCAN+rVV10": 2.12, "rev-vdW-DF2": 2.1, "r²SCAN+rVV10 with spin–orbit coupling": 2.11, "r²SCAN+rVV10 in the large cell": 2.14}}, {"transition": "(+1/0)", "from_the_vacuum_eV": {"HSE06": -5.3, "screened hybrid": -5.28, "r²SCAN+rVV10": -5.31, "rev-vdW-DF2": -5.35, "r²SCAN+rVV10 with spin–orbit coupling": -5.31, "r²SCAN+rVV10 in the large cell": -5.32}, "above_the_valence_band_eV": {"HSE06": 0.42, "screened hybrid": 0.7, "r²SCAN+rVV10": 0.27, "rev-vdW-DF2": 0.19, "r²SCAN+rVV10 with spin–orbit coupling": 0.17, "r²SCAN+rVV10 in the large cell": 0.26}, "below_the_conduction_band_eV": {"HSE06": 1.56, "screened hybrid": 1.73, "r²SCAN+rVV10": 1.3, "rev-vdW-DF2": 1.31, "r²SCAN+rVV10 with spin–orbit coupling": 1.29, "r²SCAN+rVV10 in the large cell": 1.31}}, {"transition": "(0/-1)", "from_the_vacuum_eV": {"HSE06": -4.2, "screened hybrid": -4.21, "r²SCAN+rVV10": -4.25, "rev-vdW-DF2": -4.23, "r²SCAN+rVV10 with spin–orbit coupling": -4.25, "r²SCAN+rVV10 in the large cell": -4.26}, "above_the_valence_band_eV": {"HSE06": 1.52, "screened hybrid": 1.78, "r²SCAN+rVV10": 1.33, "rev-vdW-DF2": 1.3, "r²SCAN+rVV10 with spin–orbit coupling": 1.23, "r²SCAN+rVV10 in the large cell": 1.32}, "below_the_conduction_band_eV": {"HSE06": 0.45, "screened hybrid": 0.66, "r²SCAN+rVV10": 0.24, "rev-vdW-DF2": 0.19, "r²SCAN+rVV10 with spin–orbit coupling": 0.23, "r²SCAN+rVV10 in the large cell": 0.25}}, {"transition": "(-1/-2)", "from_the_vacuum_eV": {"HSE06": -3.46, "screened hybrid": -3.45, "r²SCAN+rVV10": -3.46, "rev-vdW-DF2": -3.42, "r²SCAN+rVV10 with spin–orbit coupling": -3.45, "r²SCAN+rVV10 in the large cell": -3.49}, "above_the_valence_band_eV": {"HSE06": 2.26, "screened hybrid": 2.54, "r²SCAN+rVV10": 2.12, "rev-vdW-DF2": 2.11, "r²SCAN+rVV10 with spin–orbit coupling": 2.03, "r²SCAN+rVV10 in the large cell": 2.09}, "below_the_conduction_band_eV": {"HSE06": -0.28, "screened hybrid": -0.1, "r²SCAN+rVV10": -0.55, "rev-vdW-DF2": -0.62, "r²SCAN+rVV10 with spin–orbit coupling": -0.57, "r²SCAN+rVV10 in the large cell": -0.52}, "notes_on_the_results": {"caution": ["In HSE06 and the screened hybrid the perfect sheet's own level for trapped electrons is deeper than this one or within 0.2 eV of it, so in this step the defect holds them little better, if at all."]}}], "agreement_of_the_methods": "HSE06, r²SCAN+rVV10 and rev-vdW-DF2 agree on the sign of the formation energy from the elements, and span 0.26 eV, or 5% of the largest. HSE06, screened hybrid, r²SCAN+rVV10 and rev-vdW-DF2 agree on its charge at mid-gap. From the vacuum, the 4 functionals' (+2/+1) levels span 0.04 eV, or 2% of HSE06's gap. From the vacuum, the 4 functionals' (+1/0) levels span 0.07 eV, or 4% of HSE06's gap. From the vacuum, the 4 functionals' (0/-1) levels span 0.05 eV, or 3% of HSE06's gap. From the vacuum, the 4 functionals' (-1/-2) levels span 0.04 eV, or 2% of HSE06's gap.", "states": [{"charge": 2, "method": "HSE06", "net_spin_μB": 0, "structure": "One Pd lies 0.12 Å along the normal and 0.34 Å sideways from a site of Mo, with 5 Se at 2.45 (×2), 2.47 (×2) and 2.58 Å and 4 Mo at 3.03 (×2) and 3.36 (×2) Å. A site of Se is empty, and around it Mo–Mo is 3.28 Å, against 3.28 Å in the perfect sheet. The two sites are 2.52 Å apart.", "largest_moments_μB": ["Mo -0.75", "Mo 0.75", "Mo 0.11", "Mo -0.11"], "Bader_charges_e": ["Pd +0.01"], "one_electron_levels_in_the_gap_eV": {"HSE06": ["0.88: up, empty, 63% on Mo, 31% on Se, 6% on Pd", "1.08: up, empty, 51% on Mo, 39% on Se, 10% on Pd", "1.23: up, empty, 64% on Mo, 29% on Se, 6% on Pd", "1.55: up, empty, 64% on Se, 25% on Pd, 11% on Mo", "1.71: up, empty, 72% on Mo, 27% on Se", "1.94: up, empty, 75% on Mo, 24% on Se", "0.88: down, empty, 63% on Mo, 31% on Se, 6% on Pd", "1.08: down, empty, 51% on Mo, 39% on Se, 10% on Pd", "1.23: down, empty, 64% on Mo, 29% on Se, 6% on Pd", "1.55: down, empty, 64% on Se, 25% on Pd, 11% on Mo", "1.71: down, empty, 72% on Mo, 27% on Se", "1.94: down, empty, 75% on Mo, 24% on Se"], "r²SCAN+rVV10 with spin–orbit coupling": ["0.39 (×2): empty", "0.62 (×2): empty", "0.73 (×2): empty", "0.98 (×2): empty", "1.13 (×2): empty", "1.37 (×2): empty"]}, "charge_correction_eV": 2.84, "nearest_atoms": ["Pd 0.00 -1.12 -0.18", "Se 0.00 1.06 -1.58", "Se 1.67 -1.68 1.55", "Se -1.67 -1.68 1.55", "Se -1.76 -1.80 -1.75", "Se 1.76 -1.80 -1.75", "Mo -1.64 2.17 -0.14", "Mo 1.64 2.17 -0.14", "Mo -1.69 -3.63 -0.05", "Mo 1.69 -3.63 -0.05", "Se 3.21 1.14 1.57", "Se -3.21 1.14 1.57", "Se -1.60 3.92 1.63", "Se 1.60 3.93 1.63", "Mo 3.34 -0.78 -0.07", "Mo -3.34 -0.78 -0.07", "Se 0.00 -4.59 -1.68", "Se 0.00 -4.54 1.61"], "next_states_found": [{"higher_by_eV": {"HSE06": 0.06}, "net_spin_μB": 2, "structure": "One Pd lies 0.12 Å along the normal and 0.38 Å sideways from a site of Mo, with 5 Se at 2.45 (×3), 2.47 and 2.58 Å and 4 Mo at 3.01 (×2) and 3.38 (×2) Å. A site of Se is empty, and around it Mo–Mo is 3.33 Å, against 3.28 Å in the perfect sheet. The two sites are 2.52 Å apart."}]}, {"charge": 1, "method": "HSE06", "net_spin_μB": 1, "structure": "One Pd lies 0.13 Å along the normal and 0.41 Å sideways from a site of Mo, with 5 Se at 2.44 (×3), 2.46 and 2.59 Å and 4 Mo at 2.95, 3.02, 3.28 and 3.50 Å. A site of Se is empty, and around it Mo–Mo is 3.30 Å, against 3.28 Å in the perfect sheet. The two sites are 2.52 Å apart.", "largest_moments_μB": ["Mo 0.76", "Mo 0.43", "Mo -0.38", "Mo 0.08", "Mo 0.06", "Se 0.05"], "Bader_charges_e": ["Pd +0.03"], "one_electron_levels_in_the_gap_eV": {"HSE06": ["0.21: up, filled, 65% on Mo, 31% on Se", "1.25: up, empty, 53% on Mo, 35% on Se, 12% on Pd", "1.28: up, empty, 60% on Mo, 35% on Se, 5% on Pd", "1.69: up, empty, 60% on Se, 23% on Pd, 16% on Mo", "1.82: up, empty, 72% on Mo, 26% on Se", "0.02: down, filled, 70% on Mo, 29% on Se", "1.09: down, empty, 62% on Mo, 32% on Se, 6% on Pd", "1.30: down, empty, 50% on Mo, 38% on Se, 12% on Pd", "1.51: down, empty, 65% on Mo, 30% on Se, 5% on Pd", "1.74: down, empty, 61% on Se, 23% on Pd, 16% on Mo", "1.85: down, empty, 70% on Mo, 27% on Se"], "r²SCAN+rVV10 with spin–orbit coupling": ["0.09: filled", "0.15: filled", "0.58: empty", "0.76: empty", "0.83 (×2): empty", "0.97: empty", "1.13: empty", "1.18: empty", "1.22: empty", "1.27: empty", "1.44: empty"]}, "charge_correction_eV": 0.72, "nearest_atoms": ["Pd -0.05 -1.15 -0.18", "Se 0.07 1.05 -1.55", "Se 1.68 -1.58 1.51", "Se -1.77 -1.80 -1.79", "Se -1.67 -1.69 1.56", "Se 1.77 -1.71 -1.72", "Mo -1.56 2.18 -0.14", "Mo 1.74 2.15 -0.12", "Mo -1.67 -3.61 -0.06", "Mo 1.74 -3.57 -0.05", "Se -3.14 1.15 1.56", "Se -1.54 3.94 1.63", "Se 1.67 3.95 1.62", "Se 3.29 1.19 1.59", "Mo -3.30 -0.77 -0.07", "Mo 3.42 -0.69 -0.08", "Se 0.05 -4.54 -1.67", "Se 0.05 -4.49 1.60"], "next_states_found": [{"higher_by_eV": {"HSE06": 0.29}, "net_spin_μB": 3, "structure": "One Pd lies 0.13 Å along the normal and 0.42 Å sideways from a site of Mo, with 5 Se at 2.44 (×3), 2.46 and 2.60 Å and 4 Mo at 2.95, 3.01, 3.30 and 3.50 Å. A site of Se is empty, and around it Mo–Mo is 3.42 Å, against 3.28 Å in the perfect sheet. The two sites are 2.51 Å apart."}]}, {"charge": 0, "method": "HSE06", "net_spin_μB": 0, "structure": "One Pd lies 0.12 Å along the normal and 0.49 Å sideways from a site of Mo, with 5 Se at 2.44 (×4) and 2.60 Å and 4 Mo at 2.92 (×2) and 3.45 (×2) Å. A site of Se is empty, and around it Mo–Mo is 3.34 Å, against 3.28 Å in the perfect sheet. The two sites are 2.51 Å apart.", "largest_moments_μB": ["Mo 0.50", "Mo -0.50", "Mo 0.48", "Mo -0.48", "Mo 0.06", "Mo -0.06", "Mo 0.05"], "Bader_charges_e": ["Pd +0.05"], "one_electron_levels_in_the_gap_eV": {"HSE06": ["0.05: up, filled, 69% on Mo, 30% on Se", "0.38: up, filled, 62% on Mo, 34% on Se", "1.46: up, empty, 53% on Mo, 34% on Se, 13% on Pd", "1.59: up, empty, 62% on Mo, 34% on Se", "1.90: up, empty, 64% on Mo, 30% on Se, 6% on Pd", "0.04: down, filled, 69% on Mo, 30% on Se", "0.38: down, filled, 62% on Mo, 34% on Se", "1.46: down, empty, 53% on Mo, 34% on Se, 13% on Pd", "1.59: down, empty, 62% on Mo, 34% on Se", "1.90: down, empty, 64% on Mo, 30% on Se, 6% on Pd"], "r²SCAN+rVV10 with spin–orbit coupling": ["0.16 (×2): filled", "0.39 (×2): filled", "0.97 (×2): empty", "1.08 (×2): empty", "1.30 (×2): empty", "1.39 (×2): empty"]}, "nearest_atoms": ["Pd 0.00 -1.19 -0.18", "Se 0.00 1.04 -1.50", "Se 1.69 -1.58 1.53", "Se -1.69 -1.58 1.53", "Se 1.79 -1.71 -1.75", "Se -1.79 -1.71 -1.75", "Mo -1.67 2.18 -0.13", "Mo 1.67 2.18 -0.12", "Mo 1.73 -3.55 -0.05", "Mo -1.73 -3.55 -0.05", "Se -1.61 3.98 1.62", "Se 1.61 3.98 1.62", "Se 3.23 1.22 1.58", "Se -3.23 1.22 1.58", "Mo 3.41 -0.67 -0.08", "Mo -3.41 -0.67 -0.08", "Se 0.00 -4.48 -1.67", "Se 0.00 -4.43 1.59"], "next_states_found": [{"higher_by_eV": {"HSE06": 0.19}, "net_spin_μB": 2, "structure": "One Pd lies 0.12 Å along the normal and 0.47 Å sideways from a site of Mo, with 5 Se at 2.44 (×4) and 2.65 Å and 4 Mo at 2.94 (×2) and 3.45 (×2) Å. A site of Se is empty, and around it Mo–Mo is 3.32 Å, against 3.28 Å in the perfect sheet. The two sites are 2.51 Å apart. Its moments are opposed (a broken-symmetry state), so this isn't a true gap between multiplets."}]}, {"charge": -1, "method": "HSE06", "net_spin_μB": 1, "structure": "One Pd lies 0.09 Å along the normal and 0.51 Å sideways from a site of Mo, with 5 Se at 2.42 (×2), 2.44 (×2) and 2.68 Å and 4 Mo at 2.93, 2.95, 3.42 and 3.44 Å. A site of Se is empty, and around it Mo–Mo is 3.29 Å, against 3.28 Å in the perfect sheet. The two sites are 2.51 Å apart.", "largest_moments_μB": ["Mo 0.63", "Mo -0.57", "Mo 0.48", "Mo -0.42", "Mo 0.31", "Mo 0.25", "Pd 0.16"], "Bader_charges_e": ["Pd +0.07"], "one_electron_levels_in_the_gap_eV": {"HSE06": ["0.07: up, filled, 68% on Mo, 31% on Se", "0.52: up, filled, 61% on Mo, 34% on Se, 5% on Pd", "0.96: up, filled, 51% on Mo, 36% on Se, 14% on Pd", "1.67: up, empty, 64% on Mo, 33% on Se", "0.11: down, filled, 68% on Mo, 31% on Se", "0.57: down, filled, 59% on Mo, 36% on Se, 5% on Pd", "1.71: down, empty, 60% on Mo, 35% on Se, 5% on Pd", "1.75: down, empty, 61% on Mo, 28% on Se, 11% on Pd"], "r²SCAN+rVV10 with spin–orbit coupling": ["0.20: filled", "0.26: filled", "0.50: filled", "0.59: filled", "0.87: filled", "1.19 (×2): empty", "1.24: empty", "1.41: empty"]}, "charge_correction_eV": 0.71, "nearest_atoms": ["Pd 0.00 -1.20 -0.14", "Se 0.00 1.11 -1.50", "Se -1.69 -1.60 1.55", "Se 1.69 -1.60 1.56", "Se -1.77 -1.71 -1.74", "Se 1.77 -1.71 -1.75", "Mo -1.64 2.26 -0.15", "Mo 1.65 2.26 -0.16", "Mo 1.71 -3.58 -0.04", "Mo -1.72 -3.59 -0.04", "Se -3.18 1.22 1.56", "Se 3.18 1.23 1.56", "Se -1.60 4.03 1.61", "Se 1.60 4.03 1.60", "Mo 3.38 -0.69 -0.07", "Mo -3.40 -0.70 -0.08", "Se 0.00 -4.50 -1.66", "Se 0.00 -4.45 1.60"], "next_states_found": [{"higher_by_eV": {"HSE06": 0.11}, "net_spin_μB": 3, "structure": "One Pd lies 0.12 Å along the normal and 0.51 Å sideways from a site of Mo, with 5 Se at 2.43 (×4) and 2.66 Å and 4 Mo at 2.92, 2.96, 3.43 and 3.45 Å. A site of Se is empty, and around it Mo–Mo is 3.31 Å, against 3.28 Å in the perfect sheet. The two sites are 2.51 Å apart. Its moments are opposed (a broken-symmetry state), so this isn't a true gap between multiplets."}, {"higher_by_eV": {"HSE06": 0.28}, "net_spin_μB": 1, "structure": "One Pd lies 0.24 Å along the normal and 0.54 Å sideways from a site of Mo, with 4 Se at 2.41, 2.44, 2.55 and 2.62 Å and 3 Mo at 2.86, 3.00 and 3.14 Å. From it, that site's other neighbours are 1 Se at 3.34 Å. A site of Se is empty, and around it Mo–Mo is 3.21 Å, against 3.28 Å in the perfect sheet. The two sites are 2.52 Å apart. Its moments are opposed (a broken-symmetry state), so this isn't a true gap between multiplets."}]}, {"charge": -2, "method": "HSE06", "net_spin_μB": 0, "structure": "One Pd lies 0.08 Å along the normal and 0.56 Å sideways from a site of Mo, with 5 Se at 2.42 (×4) and 2.78 Å and 4 Mo at 2.91 (×2) and 3.45 (×2) Å. A site of Se is empty, and around it Mo–Mo is 3.09 Å, against 3.28 Å in the perfect sheet. The two sites are 2.52 Å apart.", "largest_moments_μB": ["Mo 0.67", "Mo 0.67", "Mo -0.45", "Mo -0.43", "Mo -0.26", "Mo -0.25", "Se 0.11"], "Bader_charges_e": ["Pd +0.08"], "one_electron_levels_in_the_gap_eV": {"HSE06": ["0.35: up, filled, 70% on Mo, 28% on Se", "0.75: up, filled, 58% on Mo, 38% on Se", "0.92: up, filled, 61% on Mo, 36% on Se", "1.81: up, empty, 58% on Mo, 30% on Se, 12% on Pd", "0.22: down, filled, 67% on Mo, 32% on Se", "0.59: down, filled, 69% on Mo, 29% on Se", "0.99: down, filled, 52% on Mo, 35% on Se, 13% on Pd", "1.96: down, empty, 67% on Mo, 31% on Se"], "r²SCAN+rVV10 with spin–orbit coupling": ["0.36 (×2): filled", "0.69: filled", "0.75: filled", "0.94 (×2): filled", "1.30: empty", "1.43: empty"]}, "charge_correction_eV": 2.89, "nearest_atoms": ["Pd 0.00 -1.23 -0.14", "Se 0.00 1.14 -1.59", "Se 1.69 -1.59 1.55", "Se -1.69 -1.59 1.55", "Se 1.78 -1.69 -1.74", "Se -1.78 -1.69 -1.74", "Mo 1.55 2.33 -0.17", "Mo -1.55 2.34 -0.17", "Mo 1.72 -3.57 -0.04", "Mo -1.72 -3.57 -0.04", "Se -3.12 1.25 1.52", "Se 3.12 1.25 1.52", "Se 1.56 4.08 1.60", "Se -1.57 4.08 1.60", "Mo 3.41 -0.71 -0.07", "Mo -3.41 -0.71 -0.07", "Se 0.00 -4.48 -1.66", "Se 0.00 -4.44 1.60"], "next_states_found": [{"higher_by_eV": {"HSE06": 0.07}, "net_spin_μB": 2, "structure": "One Pd lies 0.10 Å along the normal and 0.52 Å sideways from a site of Mo, with 5 Se at 2.42 (×3), 2.44 and 2.74 Å and 4 Mo at 2.95 (×2) and 3.45 (×2) Å. A site of Se is empty, and around it Mo–Mo is 3.12 Å, against 3.28 Å in the perfect sheet. The two sites are 2.52 Å apart. Its moments are opposed (a broken-symmetry state), so this isn't a true gap between multiplets."}, {"higher_by_eV": {"HSE06": 0.09}, "net_spin_μB": 4, "structure": "One Pd lies 0.12 Å along the normal and 0.59 Å sideways from a site of Mo, with 5 Se at 2.42 (×4) and 2.60 Å and 4 Mo at 2.88 (×2), 3.48 and 3.50 Å. A site of Se is empty, and around it Mo–Mo is 3.50 Å, against 3.28 Å in the perfect sheet. The two sites are 2.51 Å apart. Its moments are opposed (a broken-symmetry state), so this isn't a true gap between multiplets."}]}], "lowest_neutral_shapes_of_the_search": [{"method": "r²SCAN+rVV10, roughly, in the small cell", "above_the_lowest_eV": 0.0, "net_spin_μB": 0, "structure": "One Pd lies 0.12 Å along the normal and 0.56 Å sideways from a site of Mo, with 5 Se at 2.45 (×4) and 2.58 Å and 4 Mo at 2.90 (×2) and 3.46 (×2) Å. A site of Se is empty, and around it Mo–Mo is 3.35 Å, against 3.30 Å in the perfect sheet. The two sites are 2.52 Å apart."}, {"method": "r²SCAN+rVV10, roughly, in the small cell", "above_the_lowest_eV": 0.54, "net_spin_μB": 0, "structure": "One Pd lies 0.24 Å along the normal and 0.53 Å sideways from a site of Mo, with 4 Se at 2.43, 2.45, 2.47 and 2.56 Å and 4 Mo at 2.85, 2.93, 3.32 and 3.45 Å. From it, that site's other neighbours are 1 Se at 3.39 Å. A site of Se is empty, and around it Mo–Mo is 3.21 Å, against 3.30 Å in the perfect sheet. The two sites are 2.52 Å apart."}, {"method": "r²SCAN+rVV10, roughly, in the small cell", "above_the_lowest_eV": 0.98, "net_spin_μB": 0, "structure": "One Se lies 1.47 Å from the sheet's middle plane, in a hollow, with 1 Pd at 2.43 Å, 2 Mo at 2.66 Å and 1 Se at 2.79 Å. One Pd lies 0.23 Å along the normal and 0.41 Å sideways from a site of Mo, with 5 Se at 2.42 (×2), 2.45 and 2.49 (×2) Å and 4 Mo at 3.02 (×2) and 3.34 (×2) Å. A site of Se is empty, and around it Mo–Mo is 3.43 Å, against 3.30 Å in the perfect sheet. A site of Se is empty, and around it Mo–Mo is 3.43 Å, against 3.30 Å in the perfect sheet."}], "run_times": ["r²SCAN+rVV10 single point in our DFT code (48 atoms): 16 s on 4 vCPUs (AMD EPYC).", "r²SCAN+rVV10 rough relaxations of the search, up to eight in turn, in our DFT code, 20 runs (47 atoms): 57 to 2,786 s each on 4 vCPUs (AMD EPYC 9755).", "relaxations with a learned potential, and not DFT (47 atoms): 8 s on one shared H100.", "r²SCAN+rVV10 single point in our DFT code, 7 runs (107 to 108 atoms): 37 to 392 s each on 16 vCPUs (AMD EPYC, AMD EPYC 9755).", "r²SCAN+rVV10 relaxation in our DFT code, 16 runs (107 atoms): 126 to 579 s each on 16 vCPUs (AMD EPYC 9755).", "HSE06 single point in our DFT code (108 atoms): 18 s on one H200.", "HSE06 relaxation in our DFT code, 22 runs (107 atoms): 17 to 40 s each on one H100.", "HSE06 search for a lower electronic state in our DFT code, 5 runs (107 atoms): 44 to 75 s each on one H100.", "r²SCAN+rVV10 search for a lower electronic state in our DFT code, 8 runs (107 atoms): 525 to 3,599 s each on 16 vCPUs (AMD EPYC 9755).", "screened hybrid single point in our DFT code (108 atoms): 23 s on one H200.", "screened hybrid single point with a search for a lower electronic state in our DFT code, 5 runs (107 atoms): 118 to 162 s each on one H100.", "rev-vdW-DF2 single point in our DFT code (108 atoms): 30 s on 16 vCPUs (AMD EPYC).", "rev-vdW-DF2 relaxation with a search for a lower electronic state in our DFT code, 5 runs (107 atoms): 184 to 573 s each on 16 vCPUs (AMD EPYC 9755).", "r²SCAN+rVV10 spin–orbit single point in our DFT code (108 atoms): 14 s on one H200.", "r²SCAN+rVV10 spin–orbit single point with a search for a lower electronic state in our DFT code, 5 runs (107 atoms): 23 to 84 s each on one H100.", "r²SCAN+rVV10 single point in our DFT code (243 atoms): 17 s on one H200.", "r²SCAN+rVV10 relaxation in our DFT code, 5 runs (242 atoms): 20 to 50 s each on one H100."]}